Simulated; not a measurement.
{"formula": "Ca2NiGa", "space_group": "R3m", "property": "plasma frequency and Fermi velocity", "method": {"name": "r²SCAN+rVV10", "program": "The DFT code and BoltzTraP2 26.3.1", "known_error": "In our tests on 28 metals, its plasma frequencies missed the measured ones by 13% in the median and were mostly too high, most of all in the magnets Fe and FeSn, at 1.7 and 2.6 times the measured."}, "notes": ["BoltzTraP2 interpolated the bands from 1513 irreducible k-points. The sums over the Fermi surface are at 300 K, without spin–orbit coupling. The plasma frequency is Drude's, unscreened. All electrons are taken to have one mean free path λ, which isn't calculated. Correlations that make electrons heavier are left out."], "structure": {"cell": {"a": 4.124, "c": 21.864}, "sites": [["Ca", "3a", 0, 0, 0], ["Ca", "3a", 0, 0, 0.1738], ["Ni", "3a", 0, 0, 0.42], ["Ga", "3a", 0, 0, 0.7536]], "relaxed_in": "r²SCAN+rVV10", "starting_structure": "a calculated one from the Alexandria database"}, "values": {"plasma_frequency_eV": 4.54, "rms_fermi_velocity_1e5_m_per_s": 5.16, "resistivity_times_mean_free_path_1e-16_ohm_m2": 13.4, "lowest_plasma_frequency_eV": 4.19, "highest_plasma_frequency_eV": 4.7, "resistivity_times_mean_free_path_along_best_axis_1e-16_ohm_m2": 12.5, "resistivity_times_mean_free_path_along_worst_axis_1e-16_ohm_m2": 15.4}, "ground_state": {"method": "r²SCAN+rVV10", "program": "dft", "energy_above_hull_meV_per_atom": 48, "magnetic_order": "none"}, "notes_on_the_results": {"notes": ["The plasma frequency is 4.70 eV in the ab plane and 4.19 along c, with a root mean square of 4.54. On their own k-mesh, these sums have 0.79 states per eV and atom at the Fermi level.", "The resistivity times λ is 12.5 × 10⁻¹⁶ Ω m² in the ab plane and 15.4 along c, with a harmonic mean of 13.4."]}, "run_times": {"this_property": ["r²SCAN+rVV10 single point with band energies, 2 runs (4 atoms, 500 k-points): 16 s (bands at 98 k-points) and 17 s (bands at 213 k-points) on 4 vCPUs (AMD EPYC).", "r²SCAN+rVV10 single point with band energies, 5 runs (4 atoms, 500 k-points): from 10 s (bands at 320 k-points) to 14 s (bands at 1,513 k-points) on 16 vCPUs (AMD EPYC), summing to 59 s.", "BoltzTraP2, band interpolation and Boltzmann transport, 4 runs (4 atoms, 4 bands): from 7 s (98 irreducible k-points) to 14 s (1,513 irreducible k-points) on 4 vCPUs (Intel Xeon), summing to 37 s.", "Together these used 20 vCPU-minutes."]}}